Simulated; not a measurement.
{"formula": "Na4VO4(OH)", "space_group": "Pnma", "property": "band gap", "method": {"name": "HSE06, without phonons or spin–orbit coupling, but for the values that name the coupling", "program": "dft"}, "notes": ["HSE06's band edges were sought on its k-mesh, at points where the ground state's bands lie at or near their edges, and where its own levels pointed to a narrower gap. So a place that symmetry doesn't fix is usually taken from those bands, and is only rough.", "Coordinates of k are in the reciprocal axes of the conventional cell."], "structure": {"cell": {"a": 8.913, "b": 7.411, "c": 8.258}, "sites": [["Na", "4a", 0, 0, 0], ["Na", "4c", 0.1271, 0.25, 0.2567], ["Na", "8d", 0.1277, 0.5138, 0.6527], ["V", "4c", 0.3624, 0.25, 0.8512], ["O", "4c", 0.0159, 0.25, 0.5207], ["O", "4c", 0.2052, 0.25, 0.9689], ["O", "4c", 0.3817, 0.25, 0.3447], ["O", "8d", 0.1291, 0.5601, 0.234], ["H", "4c", 0.3304, 0.25, 0.4474]], "relaxed_in": "r²SCAN", "starting_structure": "a calculated one from the Materials Project"}, "values": {"band_gap_eV": 5.69, "gap_type": "indirect, but nearly direct", "valence_top_at": "Γ", "conduction_bottom_at": "zone-boundary point k = (0, 0.5, 0)", "least_direct_gap_eV": 5.71, "least_direct_gap_at": "near k = (0, 0.33, 0)", "band_gap_with_spin_orbit_eV": 5.69}, "ground_state": {"method": "r²SCAN", "program": "dft", "energy_above_hull_meV_per_atom": 0, "band_gap_eV": 4.39, "magnetic_order": "none"}, "notes_on_the_results": {"notes": ["Spin–orbit coupling doesn't change the gap in r²SCAN on this structure, and so is taken not to change HSE06's."], "on_the_method": {"known_error": "In our tests on 35 oxides of early transition metals to which it gave over 4 eV, HSE06's gap was always wider than the measured one, mostly an edge of absorption, by 1.0 eV on average."}}, "run_times": {"this_property": ["HSE06 single point with band energies (44 atoms, 3×3×3 k-mesh, bands at 10 k-points): 41 s on 32 vCPUs (AMD EPYC).", "r²SCAN+SOC single point with band energies (44 atoms, 3×3×3 k-mesh, with a search for the band edges over many further k-points): 30 s on 16 vCPUs (AMD EPYC).", "Together these used 30 vCPU-minutes.", "Of these, the runs added for a study of the band edges with spin–orbit coupling (methods run: r²SCAN+SOC) used 8.0 vCPU-minutes.", "A calculation may also rest on runs that weren't added for it."]}}